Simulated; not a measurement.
{"formula": "CsPaO3", "space_group": "Pm-3m", "property": "Bader charges", "method": {"name": "r²SCAN, with Bader's analysis of the density", "program": "our DFT code", "known_error": "In our tests on over 100 crystals, our DFT code's and VASP's mean charges of an element differed by 0.01 e in the median, and by about 0.3 e at most, in perchlorates, where our DFT code's match a calculation with all the electrons."}, "notes": ["A Bader charge is not an oxidation state: in a salt it's usually smaller, and in an alloy it also counts how the atoms share the space.", "Our own script averages the atoms' charges, and gives any maximum of the density on a bond between two like atoms of a non-metal or metalloid to those atoms.", "The values leave out spin–orbit coupling.", "The remaining notes are on the crystal's structure and ground state.", "Few compounds of Pa have been made, so a missing competing phase is likelier than usual.", "Where empty 5f levels set the gap, that in r²SCAN can be far narrower than a hybrid functional's, and we haven't tested it against measurement.", "With spin–orbit coupling a gap in r²SCAN is usually too narrow, so it needn't be nearer the real one than the gap without."], "caution": "The crystal's structure or ground state is in some doubt; see the notes after the results.", "structure": {"cell": {"a": 4.43}, "sites": [["Cs", "1a", 0, 0, 0], ["Pa", "1b", 0.5, 0.5, 0.5], ["O", "3c", 0, 0.5, 0.5]], "relaxed_in": "r²SCAN", "starting_structure": "a calculated one from the Materials Project"}, "values": {"mean_charges_e": {"Cs": 0.82, "Pa": 2.95, "O": -1.26}, "mean_basin_volumes_Å3": {"Cs": 28.0, "Pa": 15.8, "O": 14.4}}, "ground_state": {"method": "r²SCAN", "program": "our DFT code", "energy_above_hull_meV_per_atom": 5, "magnetic_order": "none"}, "notes_on_the_results": {"notes": ["The remaining notes are on the crystal's structure and ground state.", "The crystal lies 5 meV per atom above another structure of this formula, one from our own calculations in space group Fd-3m."]}, "run_times": {"this_property": ["Our DFT code, r²SCAN single point with Bader charges (5 atoms, 500 k-points): 4 s on 4 vCPUs (AMD EPYC)."]}}